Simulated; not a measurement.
{"formula": "ScPaS4", "space_group": "C2/m", "property": "Bader charges", "method": {"name": "r²SCAN+rVV10, with Bader's analysis of the density", "program": "our DFT code", "known_error": "In our tests on over 100 crystals, our DFT code's and VASP's mean charges of an element differed by 0.01 e in the median, and by about 0.3 e at most, in perchlorates, where our DFT code's match a calculation with all the electrons."}, "notes": ["A Bader charge is not an oxidation state: in a salt it's usually smaller, and in an alloy it also counts how the atoms share the space.", "Our own script averages the atoms' charges, and gives any maximum of the density on a bond between two like atoms of a non-metal or metalloid to those atoms.", "The values leave out spin–orbit coupling.", "The remaining notes are on the crystal's structure and ground state.", "Few compounds of Pa have been made, so a missing competing phase is likelier than usual.", "The gap in r²SCAN+rVV10 is typically 20 to 30% too narrow, by our tests.", "With spin–orbit coupling a gap in r²SCAN+rVV10 is usually too narrow, so it needn't be nearer the real one than the gap without."], "structure": {"cell": {"a": 13.395, "b": 3.932, "c": 6.573, "beta": 119.72}, "sites": [["Sc", "2a", 0, 0, 0], ["Pa", "2d", 0, 0.5, 0.5], ["S", "4i", 0.1211, 0, 0.7923], ["S", "4i", 0.384, 0, 0.7198]], "relaxed_in": "r²SCAN+rVV10", "starting_structure": "a calculated one from the Alexandria database"}, "values": {"mean_charges_e": {"Sc": 1.88, "Pa": 2.34, "S": -1.06}, "mean_basin_volumes_Å3": {"Sc": 10.3, "Pa": 18.6, "S": 30.4}}, "ground_state": {"method": "r²SCAN+rVV10", "program": "our DFT code", "energy_above_hull_meV_per_atom": 54, "magnetic_order": "none"}, "run_times": {"this_property": ["Our DFT code, r²SCAN+rVV10 single point with Bader charges (6 atoms, 240 k-points): 39 s on 4 vCPUs (Intel Xeon)."]}}